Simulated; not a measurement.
{"material": "amorphous Sn₄₀Ga₃₃Zn₂₇ oxide", "family": "amorphous oxide semiconductors", "design": {"base": "Sn", "second": "Zn", "second_percent": 27, "third": "Ga", "third_percent": 33, "fourth": null, "fourth_percent": 0}, "nominal_atomic_percent": {"Ga": 12.87, "O": 61.01, "Sn": 15.59, "Zn": 10.53}, "method": "One cell of this glass, which learned potentials quenched from the melt and DFT then relaxed. One cell's values scatter about the glass's. Springs kept the hot anions from pairing. So fast a quench leaves more disorder than a real glass has, and the composition may really crystallise or unmix. VASP then calculated the cells in r²SCAN+rVV10 at one k-point, without spin. A cell counts as relaxed if no force is over 0.15 eV/Å. A learned potential proposes how the ions follow a strain or a field, and directions in which it slides are pinned. That can leave one cell's modulus a fifth too high. The moduli are Voigt's averages, an upper bound. Neighbours are counted within 1.32 times the cation's usual distance to its three nearest anions, and their means are over the cations. The mean bond length averages each kind of bond's median. The formation energy is from the elements' crystals and molecules, whose runs had their own cutoff and k-meshes, with no correction. The electrons' responses are plain r²SCAN's. ε∞ is from our DFT code, by perturbation theory on a 3×3×3 mesh, with the cells as VASP had relaxed them. The ions' part of κ is VASP's, with Born charges from a finite field at one k-point. The spectrum is VASP's, of independent electrons on a 3×3×3 mesh, with the empty bands raised by HSE06's shift. Tauc's line is fitted where α is 30,000 to 200,000 per cm, and no gap is given where it ends well below the cells' lowest transitions. The index is at 633 nm, from our DFT code's ε∞, with that spectrum's dispersion.", "check_against_measurements": {"summary": "Against measurements on dense films and bulk glasses of oxides and oxynitrides, this method's mean error, and its root-mean-square error in a change, were: density 1% low and 5% (45 cases); Young's modulus 18% low and 21% (29 cases); index 1% high and 3% (34 cases); dielectric constant κ 3% low and 37% (76 cases); Tauc gap 13% low and 23% (31 cases, and 1 with no value). Over amorphous materials of all sorts, they were 1% high and 2% for 50 bond lengths, and 1% high and 13% for 53 coordination numbers. No formation energy or thermal conductivity was compared. Those cases had ε∞ from VASP's finite field at one k-point, so the index and κ with our DFT code's ε∞ haven't been compared with measurements.", "properties": {"density": {"bar": "met", "least_change_taken_as_resolved": "12%"}, "Young's modulus": {"bar": "missed, with an error in a change of 21% (23% among films), against a bar of 11% and 64% for predicting no change", "least_change_taken_as_resolved": "26%"}, "refractive index": {"bar": "missed, with an error in a change of 4.1% among films, against a bar of 3.5% and 19% for predicting no change", "least_change_taken_as_resolved": "7%"}, "dielectric constant κ": {"bar": "missed, with an error in a change of 37% (45% among films), against a bar of 15% and 90% for predicting no change", "least_change_taken_as_resolved": "57%"}, "mean bond length": {"bar": "missed, with an error in a change of 2.7% among films, against a bar of 2% and 22% for predicting no change", "least_change_taken_as_resolved": "4%"}, "mean coordination number": {"bar": "missed, with an error in a change of 13% (15% among films), against a bar of 10% and 69% for predicting no change", "least_change_taken_as_resolved": "17%"}}}, "atoms_in_the_cell": {"Ga": 14, "O": 61, "Sn": 15, "Zn": 10}, "density_g_per_cm3": 5.898, "youngs_modulus_gpa": 123.326, "mean_coordination": 5.0, "mean_bond_length_angstrom": 1.999, "formation_energy_ev_per_atom": -1.801, "static_dielectric_constant": 12.799, "refractive_index": 2.051, "bulk_modulus_gpa": 109.688, "shear_modulus_gpa": 46.978, "electronic_dielectric_constant": 4.021, "hse06_gap_between_levels_at_gamma_ev": 2.567, "failures": [], "structure_from_the_learned_potential": {"cubic_cell_side_angstrom": 10.734, "positions_angstrom": {"Ga": [[1.042, 10.439, 7.413], [6.19, 6.175, 10.51], [8.448, 0.175, 6.694], [8.419, 4.791, 2.17], [5.777, 2.496, 7.055], [3.935, 5.012, 2.108], [7.604, 2.624, 9.635], [3.139, 9.687, 5.132], [7.798, 8.333, 9.045], [5.66, 4.46, 4.309], [9.698, 10.543, 9.618], [0.983, 10.097, 2.03], [3.078, 2.518, 5.402], [0.437, 1.118, 4.771]], "O": [[4.402, 10.469, 3.992], [10.512, 0.451, 3.114], [1.739, 3.115, 6.722], [4.467, 9.329, 6.449], [2.732, 9.197, 0.735], [0.212, 2.702, 1.001], [0.504, 8.708, 7.836], [5.114, 6.547, 6.232], [8.855, 1.405, 10.258], [1.908, 0.155, 5.814], [2.154, 9.404, 3.37], [4.909, 6.032, 3.475], [10.179, 0.225, 6.11], [0.297, 0.851, 8.765], [3.332, 7.609, 9.165], [2.61, 10.418, 8.546], [6.268, 2.869, 0.191], [6.77, 5.346, 8.962], [2.59, 5.607, 7.548], [2.558, 6.647, 2.304], [9.948, 5.606, 1.593], [1.908, 2.128, 4.084], [9.011, 4.545, 6.395], [4.956, 1.025, 1.46], [5.157, 3.583, 2.725], [5.036, 10.316, 10.017], [6.912, 1.923, 4.099], [1.025, 4.137, 9.472], [5.443, 8.815, 1.995], [6.1, 8.501, 8.151], [6.369, 3.988, 6.015], [7.214, 9.992, 5.65], [4.436, 5.975, 0.496], [8.197, 7.979, 2.105], [8.978, 6.792, 9.686], [7.105, 7.639, 4.468], [6.269, 1.729, 8.667], [2.342, 0.686, 1.548], [8.523, 9.98, 8.266], [8.944, 3.742, 9.134], [0.18, 8.34, 2.102], [7.71, 0.43, 1.796], [10.381, 7.903, 4.762], [0.084, 10.703, 0.491], [10.698, 5.961, 7.448], [2.609, 7.81, 5.206], [1.37, 5.562, 4.763], [4.562, 1.61, 6.018], [4.563, 3.692, 8.021], [8.365, 2.986, 1.925], [7.713, 1.869, 6.65], [3.063, 2.187, 9.79], [8.17, 7.338, 7.224], [7.645, 4.703, 3.874], [8.922, 9.117, 10.557], [2.508, 4.112, 1.492], [3.847, 4.223, 5.043], [6.933, 5.66, 1.43], [6.621, 7.927, 10.505], [0.971, 6.785, 10.517], [10.181, 2.881, 4.87]], "Sn": [[2.847, 7.287, 0.373], [6.351, 7.205, 2.677], [6.321, 8.228, 6.212], [9.807, 7.445, 0.669], [1.289, 7.485, 3.65], [3.232, 6.005, 5.708], [8.16, 3.172, 5.173], [2.649, 3.749, 8.483], [3.898, 10.145, 2.095], [0.28, 4.445, 6.033], [4.24, 9.279, 8.516], [4.884, 1.532, 10.174], [9.544, 1.348, 1.516], [6.501, 2.133, 2.137], [8.767, 5.508, 8.19]], "Zn": [[1.899, 0.481, 10.218], [0.818, 4.688, 0.676], [1.402, 7.047, 8.479], [1.92, 2.454, 2.157], [10.567, 2.625, 9.646], [7.142, 9.482, 0.96], [5.536, 5.282, 7.544], [8.855, 8.392, 3.848], [5.869, 0.486, 4.937], [10.057, 7.811, 6.649]]}}, "structure_relaxed_by_dft": {"cubic_cell_side_angstrom": 10.729, "positions_angstrom": {"Ga": [[1.05, 10.451, 7.402], [6.183, 6.152, 10.497], [8.451, 0.167, 6.681], [8.423, 4.791, 2.178], [5.775, 2.487, 7.063], [3.932, 5.005, 2.11], [7.602, 2.635, 9.625], [3.142, 9.687, 5.13], [7.799, 8.325, 9.047], [5.648, 4.474, 4.321], [9.703, 10.536, 9.602], [0.981, 10.09, 2.028], [3.068, 2.491, 5.401], [0.431, 1.123, 4.755]], "O": [[4.407, 10.471, 3.986], [10.489, 0.45, 3.103], [1.731, 3.11, 6.73], [4.47, 9.319, 6.447], [2.728, 9.191, 0.745], [0.203, 2.701, 0.991], [0.508, 8.715, 7.838], [5.111, 6.534, 6.214], [8.849, 1.401, 10.242], [1.934, 0.198, 5.81], [2.148, 9.403, 3.384], [4.905, 6.04, 3.469], [10.187, 0.217, 6.103], [0.305, 0.87, 8.745], [3.332, 7.602, 9.17], [2.627, 10.417, 8.542], [6.265, 2.885, 0.196], [6.777, 5.323, 8.952], [2.604, 5.607, 7.553], [2.554, 6.643, 2.316], [9.956, 5.611, 1.607], [1.896, 2.14, 4.065], [9.002, 4.542, 6.394], [4.959, 1.029, 1.46], [5.153, 3.581, 2.733], [5.047, 10.307, 10.026], [6.924, 1.915, 4.095], [1.03, 4.156, 9.468], [5.426, 8.81, 1.994], [6.097, 8.482, 8.151], [6.365, 3.982, 6.021], [7.222, 9.968, 5.639], [4.427, 5.966, 0.494], [8.198, 7.966, 2.106], [8.973, 6.783, 9.69], [7.086, 7.623, 4.46], [6.268, 1.707, 8.673], [2.345, 0.69, 1.55], [8.518, 9.969, 8.257], [8.956, 3.745, 9.121], [0.186, 8.33, 2.101], [7.691, 0.438, 1.773], [10.373, 7.905, 4.763], [0.095, 10.697, 0.475], [10.698, 5.96, 7.438], [2.597, 7.807, 5.219], [1.353, 5.558, 4.756], [4.56, 1.596, 6.025], [4.571, 3.689, 8.042], [8.365, 2.983, 1.93], [7.712, 1.864, 6.652], [3.065, 2.18, 9.779], [8.166, 7.326, 7.215], [7.64, 4.708, 3.883], [8.917, 9.116, 10.56], [2.506, 4.113, 1.468], [3.836, 4.214, 5.05], [6.933, 5.646, 1.424], [6.605, 7.915, 10.505], [0.96, 6.803, 10.51], [10.171, 2.877, 4.869]], "Sn": [[2.838, 7.282, 0.383], [6.349, 7.202, 2.657], [6.315, 8.213, 6.208], [9.797, 7.445, 0.678], [1.284, 7.486, 3.654], [3.222, 5.999, 5.707], [8.153, 3.172, 5.175], [2.652, 3.748, 8.482], [3.895, 10.149, 2.094], [0.278, 4.438, 6.03], [4.249, 9.266, 8.522], [4.886, 1.536, 10.177], [9.533, 1.342, 1.5], [6.496, 2.141, 2.14], [8.769, 5.512, 8.18]], "Zn": [[1.907, 0.49, 10.214], [0.803, 4.688, 0.679], [1.406, 7.047, 8.473], [1.908, 2.464, 2.144], [10.569, 2.632, 9.631], [7.103, 9.496, 0.934], [5.54, 5.277, 7.533], [8.832, 8.372, 3.86], [5.876, 0.48, 4.937], [10.052, 7.819, 6.651]]}}, "run_times": ["r²SCAN response to a field in our DFT code, 4 runs (100 to 103 atoms): 27 to 31 s each on one H100."]}